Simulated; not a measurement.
{"material": "amorphous Mg₀.₅Ta₀.₅O₁.₂₇N₀.₃₂ on 4H-SiC", "family": "amorphous insulators on GaN and silicon carbide", "design": {"channel": "4H-SiC", "host": "Mg", "guest": "Ta", "share": 0.5, "nitrogen": 0.2}, "what": "one periodic stack of amorphous Mg₀.₅Ta₀.₅O₁.₂₇N₀.₃₂ and 4H-SiC(0001), with two interfaces", "formula": "Mg20Ta20C120H24N14O61Si120", "method": "Quenched from the melt with the learned potential PET-MAD, and partly relaxed in r²SCAN with the channel's inner planes held. The barriers use this stack's line-up, HSE06 edges for the channel, and dielectric-dependent PBE0 edges for the vibrating glass. The channel is two mirrored halves, whose backs are capped with hydrogen and face each other across a gap.", "check_against_measurements": {"summary": "Barriers for holes were compared with 18 photoemission values from three groups, mostly of simple oxides on GaN. A change of insulator within one group's values was 0.63 eV off, against 1.03 eV for predicting no change, but among the metal oxides alone it was hardly better than predicting no change. Barriers for electrons failed the same check (1.6 eV off, no better than no change), and oxynitrides, the interface's own dipole and the other properties are unchecked.", "properties": {"barrier for holes": {"bar": "missed, with an error in a change of 0.63 eV, where 0.5 was allowed and predicting no change gives 1.03", "least_change_taken_as_resolved": "0.65 eV"}}, "failed": {"barrier for electrons": "an error in a change of 1.63 eV, against a bar of 0.50 and 1.60 for predicting no change"}}, "known_limit": "Against 12 measured cases on GaN and SiC, ten of this method's conduction edges were within about 0.8 eV, as often high as low. MgO's was about 3 eV too low, and that of an oxide of Al and Ti 1.5 eV too high. So a change in the barrier for electrons between insulators was no better than predicting none.", "caveats": ["By our own rule, a cell is partly crystallised if its cations' strongest Bragg peak is over half a perfect crystal's. Glassy ones have 0.15 to 0.4 of it, and some lie between.", "The hybrid's gaps of these glasses can miss those of real films by about 2 eV either way. Silica's is 9.9 eV against a measured 8.9 (Afanas'ev and Stesmans, 2000), and MgO's barriers on GaN are 2.3 eV for holes and 0.1 for electrons, against a measured 1.2 and 2.8 (Supardan and colleagues, 2019)."], "why_null": "On GaN, this method put the conduction edge about 3 eV too low for MgO, and 1.5 eV too high for an oxide of Al and Ti, so it gives no barrier for electrons for insulators like those.", "quench_ps": 14.4, "partly_crystallised": false, "strongest_bragg_peak_of_the_cations": 0.194, "barriers_ev": {"electrons": null, "holes": 1.369}, "r2scan_gap_at_one_k_point_ev": 2.275, "largest_force_left_ev_angstrom": 0.097, "structure_from_learned_potential": {"lattice_angstrom": [[9.228, 5.328, 0.0], [-9.228, 5.328, 0.0], [0.0, 0.0, 43.965]], "sites_fractional": [["Si", 0.0047, 0.4984, 0.6226], ["Si", 0.1726, 0.8344, 0.6231], ["Si", 0.0036, 0.0015, 0.6231], ["Si", 0.1727, 0.3352, 0.623], ["Si", 0.3384, 0.665, 0.6261], ["Si", 0.3386, 0.1679, 0.6229], ["Si", 0.5049, 0.5026, 0.6235], ["Si", 0.6696, 0.8341, 0.6235], ["Si", 0.4974, 0.9949, 0.6245], ["Si", 0.6711, 0.3345, 0.6237], ["Si", 0.8382, 0.6673, 0.622], ["Si", 0.8386, 0.1668, 0.6234], ["C", 0.1709, 0.6661, 0.61], ["C", 0.3362, 0.0005, 0.6085], ["C", 0.1702, 0.167, 0.609], ["C", 0.3384, 0.5004, 0.609], ["C", 0.5026, 0.8323, 0.6096], ["C", 0.5052, 0.3357, 0.6092], ["C", 0.671, 0.6679, 0.6091], ["C", 0.8363, 0.0005, 0.609], ["C", 0.6686, 0.165, 0.6108], ["C", 0.8379, 0.5001, 0.6089], ["C", 0.0042, 0.8345, 0.6091], ["C", 0.0036, 0.3327, 0.6088], ["Si", 0.1677, 0.6665, 0.5666], ["Si", 0.3338, 0.9999, 0.566], ["Si", 0.1672, 0.1668, 0.5661], ["Si", 0.3343, 0.5003, 0.5663], ["Si", 0.5001, 0.8329, 0.5666], ["Si", 0.5007, 0.3339, 0.5662], ["Si", 0.6669, 0.6669, 0.566], ["Si", 0.8335, 0.0001, 0.5661], ["Si", 0.6666, 0.1659, 0.5668], ["Si", 0.834, 0.5, 0.5659], ["Si", 0.0008, 0.8337, 0.566], ["Si", 0.0005, 0.3332, 0.5659], ["C", 0.1667, 0.5, 0.5519], ["C", 0.3333, 0.8333, 0.5519], ["C", 0.1667, 1.0, 0.5519], ["C", 0.3333, 0.3333, 0.5519], ["C", 0.5, 0.6667, 0.5519], ["C", 0.5, 0.1667, 0.5519], ["C", 0.6667, 0.5, 0.5519], ["C", 0.8333, 0.8333, 0.5519], ["C", 0.6667, 1.0, 0.5519], ["C", 0.8333, 0.3333, 0.5519], ["C", 0.0, 0.6667, 0.5519], ["C", 0.0, 0.1667, 0.5519], ["Si", 0.1667, 0.5, 0.5088], ["Si", 0.3333, 0.8333, 0.5088], ["Si", 0.1667, 1.0, 0.5088], ["Si", 0.3333, 0.3333, 0.5088], ["Si", 0.5, 0.6667, 0.5088], ["Si", 0.5, 0.1667, 0.5088], ["Si", 0.6667, 0.5, 0.5088], ["Si", 0.8333, 0.8333, 0.5088], ["Si", 0.6667, 1.0, 0.5088], ["Si", 0.8333, 0.3333, 0.5088], ["Si", 0.0, 0.6667, 0.5088], ["Si", 0.0, 0.1667, 0.5088], ["C", 0.1667, 0.6667, 0.4944], ["C", 0.3333, 0.0, 0.4944], ["C", 0.1667, 0.1667, 0.4944], ["C", 0.3333, 0.5, 0.4944], ["C", 0.5, 0.8333, 0.4944], ["C", 0.5, 0.3333, 0.4944], ["C", 0.6667, 0.6667, 0.4944], ["C", 0.8333, 0.0, 0.4944], ["C", 0.6667, 0.1667, 0.4944], ["C", 0.8333, 0.5, 0.4944], ["C", 0.0, 0.8333, 0.4944], ["C", 0.0, 0.3333, 0.4944], ["Si", 0.1667, 0.6667, 0.4515], ["Si", 0.3333, 0.0, 0.4515], ["Si", 0.1667, 0.1667, 0.4515], ["Si", 0.3333, 0.5, 0.4515], ["Si", 0.5, 0.8333, 0.4515], ["Si", 0.5, 0.3333, 0.4515], ["Si", 0.6667, 0.6667, 0.4515], ["Si", 0.8333, 0.0, 0.4515], ["Si", 0.6667, 0.1667, 0.4515], ["Si", 0.8333, 0.5, 0.4515], ["Si", 0.0, 0.8333, 0.4515], ["Si", 0.0, 0.3333, 0.4515], ["C", 1.0, 0.5, 0.4373], ["C", 0.1667, 0.8333, 0.4373], ["C", 0.0, 0.0, 0.4373], ["C", 0.1667, 0.3333, 0.4373], ["C", 0.3333, 0.6667, 0.4373], ["C", 0.3333, 0.1667, 0.4373], ["C", 0.5, 0.5, 0.4373], ["C", 0.6667, 0.8333, 0.4373], ["C", 0.5, 1.0, 0.4373], ["C", 0.6667, 0.3333, 0.4373], ["C", 0.8333, 0.6667, 0.4373], ["C", 0.8333, 0.1667, 0.4373], ["Si", 1.0, 0.5, 0.3942], ["Si", 0.1667, 0.8333, 0.3942], ["Si", 0.0, 0.0, 0.3942], ["Si", 0.1667, 0.3333, 0.3942], ["Si", 0.3333, 0.6667, 0.3942], ["Si", 0.3333, 0.1667, 0.3942], ["Si", 0.5, 0.5, 0.3942], ["Si", 0.6667, 0.8333, 0.3942], ["Si", 0.5, 1.0, 0.3942], ["Si", 0.6667, 0.3333, 0.3942], ["Si", 0.8333, 0.6667, 0.3942], ["Si", 0.8333, 0.1667, 0.3942], ["C", 0.1667, 0.6667, 0.3799], ["C", 0.3333, 0.0, 0.3799], ["C", 0.1667, 0.1667, 0.3799], ["C", 0.3333, 0.5, 0.3799], ["C", 0.5, 0.8333, 0.3799], ["C", 0.5, 0.3333, 0.3799], ["C", 0.6667, 0.6667, 0.3799], ["C", 0.8333, 0.0, 0.3799], ["C", 0.6667, 0.1667, 0.3799], ["C", 0.8333, 0.5, 0.3799], ["C", 0.0, 0.8333, 0.3799], ["C", 0.0, 0.3333, 0.3799], ["H", 0.1667, 0.6667, 0.3556], ["H", 0.3333, 0.0, 0.3556], ["H", 0.1667, 0.1667, 0.3556], ["H", 0.3333, 0.5, 0.3556], ["H", 0.5, 0.8333, 0.3556], ["H", 0.5, 0.3333, 0.3556], ["H", 0.6667, 0.6667, 0.3556], ["H", 0.8333, 0.0, 0.3556], ["H", 0.6667, 0.1667, 0.3556], ["H", 0.8333, 0.5, 0.3556], ["H", 0.0, 0.8333, 0.3556], ["H", 0.0, 0.3333, 0.3556], ["Si", 0.9979, 0.4994, 0.9991], ["Si", 0.1626, 0.8319, 0.9999], ["Si", 0.9958, 0.0013, 0.001], ["Si", 0.1645, 0.3349, 0.0006], ["Si", 0.3328, 0.6731, 0.9998], ["Si", 0.325, 0.1661, 0.9987], ["Si", 0.4994, 0.5038, 0.9983], ["Si", 0.6641, 0.8388, 0.9997], ["Si", 0.4978, 0.0049, 0.0034], ["Si", 0.6658, 0.3331, 0.0012], ["Si", 0.8236, 0.6593, 0.9971], ["Si", 0.8318, 0.1685, 0.0027], ["C", 0.1641, 0.6665, 0.0139], ["C", 0.3275, 0.0017, 0.0143], ["C", 0.1628, 0.1674, 0.0147], ["C", 0.3329, 0.5041, 0.0132], ["C", 0.4977, 0.8357, 0.0151], ["C", 0.4957, 0.3335, 0.0128], ["C", 0.6639, 0.6691, 0.013], ["C", 0.831, 0.0007, 0.0152], ["C", 0.6657, 0.1688, 0.0161], ["C", 0.8326, 0.5009, 0.014], ["C", 0.9936, 0.8306, 0.0126], ["C", 0.9996, 0.336, 0.0147], ["Si", 0.1662, 0.6664, 0.0571], ["Si", 0.3318, 0.0006, 0.0574], ["Si", 0.1662, 0.1667, 0.0575], ["Si", 0.3338, 0.5012, 0.0569], ["Si", 0.4996, 0.833, 0.0577], ["Si", 0.4989, 0.3334, 0.0567], ["Si", 0.6663, 0.6669, 0.0566], ["Si", 0.8329, 0.9996, 0.0578], ["Si", 0.6667, 0.1673, 0.0583], ["Si", 0.8336, 0.5008, 0.057], ["Si", 0.9982, 0.8322, 0.0566], ["Si", 0.0003, 0.3342, 0.0576], ["C", 0.1667, 0.5, 0.0715], ["C", 0.3333, 0.8333, 0.0715], ["C", 0.1667, 1.0, 0.0715], ["C", 0.3333, 0.3333, 0.0715], ["C", 0.5, 0.6667, 0.0715], ["C", 0.5, 0.1667, 0.0715], ["C", 0.6667, 0.5, 0.0715], ["C", 0.8333, 0.8333, 0.0715], ["C", 0.6667, 1.0, 0.0715], ["C", 0.8333, 0.3333, 0.0715], ["C", 0.0, 0.6667, 0.0715], ["C", 0.0, 0.1667, 0.0715], ["Si", 0.1667, 0.5, 0.1145], ["Si", 0.3333, 0.8333, 0.1145], ["Si", 0.1667, 1.0, 0.1145], ["Si", 0.3333, 0.3333, 0.1145], ["Si", 0.5, 0.6667, 0.1145], ["Si", 0.5, 0.1667, 0.1145], ["Si", 0.6667, 0.5, 0.1145], ["Si", 0.8333, 0.8333, 0.1145], ["Si", 0.6667, 1.0, 0.1145], ["Si", 0.8333, 0.3333, 0.1145], ["Si", 0.0, 0.6667, 0.1145], ["Si", 0.0, 0.1667, 0.1145], ["C", 0.1667, 0.6667, 0.1289], ["C", 0.3333, 0.0, 0.1289], ["C", 0.1667, 0.1667, 0.1289], ["C", 0.3333, 0.5, 0.1289], ["C", 0.5, 0.8333, 0.1289], ["C", 0.5, 0.3333, 0.1289], ["C", 0.6667, 0.6667, 0.1289], ["C", 0.8333, 0.0, 0.1289], ["C", 0.6667, 0.1667, 0.1289], ["C", 0.8333, 0.5, 0.1289], ["C", 0.0, 0.8333, 0.1289], ["C", 0.0, 0.3333, 0.1289], ["Si", 0.1667, 0.6667, 0.1718], ["Si", 0.3333, 0.0, 0.1718], ["Si", 0.1667, 0.1667, 0.1718], ["Si", 0.3333, 0.5, 0.1718], ["Si", 0.5, 0.8333, 0.1718], ["Si", 0.5, 0.3333, 0.1718], ["Si", 0.6667, 0.6667, 0.1718], ["Si", 0.8333, 0.0, 0.1718], ["Si", 0.6667, 0.1667, 0.1718], ["Si", 0.8333, 0.5, 0.1718], ["Si", 0.0, 0.8333, 0.1718], ["Si", 0.0, 0.3333, 0.1718], ["C", 1.0, 0.5, 0.186], ["C", 0.1667, 0.8333, 0.186], ["C", 0.0, 0.0, 0.186], ["C", 0.1667, 0.3333, 0.186], ["C", 0.3333, 0.6667, 0.186], ["C", 0.3333, 0.1667, 0.186], ["C", 0.5, 0.5, 0.186], ["C", 0.6667, 0.8333, 0.186], ["C", 0.5, 1.0, 0.186], ["C", 0.6667, 0.3333, 0.186], ["C", 0.8333, 0.6667, 0.186], ["C", 0.8333, 0.1667, 0.186], ["Si", 1.0, 0.5, 0.2291], ["Si", 0.1667, 0.8333, 0.2291], ["Si", 0.0, 0.0, 0.2291], ["Si", 0.1667, 0.3333, 0.2291], ["Si", 0.3333, 0.6667, 0.2291], ["Si", 0.3333, 0.1667, 0.2291], ["Si", 0.5, 0.5, 0.2291], ["Si", 0.6667, 0.8333, 0.2291], ["Si", 0.5, 1.0, 0.2291], ["Si", 0.6667, 0.3333, 0.2291], ["Si", 0.8333, 0.6667, 0.2291], ["Si", 0.8333, 0.1667, 0.2291], ["C", 0.1667, 0.6667, 0.2434], ["C", 0.3333, 0.0, 0.2434], ["C", 0.1667, 0.1667, 0.2434], ["C", 0.3333, 0.5, 0.2434], ["C", 0.5, 0.8333, 0.2434], ["C", 0.5, 0.3333, 0.2434], ["C", 0.6667, 0.6667, 0.2434], ["C", 0.8333, 0.0, 0.2434], ["C", 0.6667, 0.1667, 0.2434], ["C", 0.8333, 0.5, 0.2434], ["C", 0.0, 0.8333, 0.2434], ["C", 0.0, 0.3333, 0.2434], ["H", 0.1667, 0.6667, 0.2678], ["H", 0.3333, 0.0, 0.2678], ["H", 0.1667, 0.1667, 0.2678], ["H", 0.3333, 0.5, 0.2678], ["H", 0.5, 0.8333, 0.2678], ["H", 0.5, 0.3333, 0.2678], ["H", 0.6667, 0.6667, 0.2678], ["H", 0.8333, 0.0, 0.2678], ["H", 0.6667, 0.1667, 0.2678], ["H", 0.8333, 0.5, 0.2678], ["H", 0.0, 0.8333, 0.2678], ["H", 0.0, 0.3333, 0.2678], ["O", 0.5048, 0.7409, 0.9046], ["O", 0.6032, 0.1341, 0.8559], ["O", 0.1779, 0.4808, 0.7154], ["O", 0.1039, 0.1566, 0.8731], ["O", 0.9951, 0.2406, 0.82], ["Ta", 0.8528, 0.5001, 0.6901], ["O", 0.4709, 0.9768, 0.661], ["O", 0.9912, 0.4781, 0.6609], ["N", 0.1073, 0.622, 0.7828], ["O", 0.0851, 0.8406, 0.9026], ["O", 0.8544, 0.165, 0.6614], ["O", 0.3414, 0.6548, 0.6619], ["Ta", 0.6766, 0.5278, 0.8279], ["Mg", 0.8749, 0.3234, 0.9359], ["N", 0.4102, 0.9376, 0.9061], ["Mg", 0.6588, 0.1954, 0.7283], ["Mg", 0.7412, 0.3389, 0.8643], ["O", 0.3466, 0.1747, 0.6598], ["O", 0.9356, 0.3529, 0.8644], ["N", 0.7128, 0.0275, 0.7208], ["Ta", 0.7656, 0.0334, 0.7625], ["N", 0.3007, 0.4312, 0.9001], ["O", 0.6919, 0.5137, 0.7044], ["Mg", 0.2727, 0.0302, 0.782], ["N", 0.5488, 0.5135, 0.7914], ["Ta", 0.2444, 0.8691, 0.8775], ["Ta", 0.9978, 0.6811, 0.7573], ["N", 0.2642, 0.3972, 0.7742], ["O", 0.8552, 0.3439, 0.7107], ["Mg", 0.3527, 0.5135, 0.6887], ["O", 0.8262, 0.7166, 0.8425], ["O", 0.2312, 0.157, 0.759], ["N", 0.664, 0.8616, 0.9607], ["O", 0.9356, 0.1966, 0.9118], ["O", 0.3389, 0.7008, 0.9616], ["Mg", 0.6502, 0.7055, 0.931], ["O", 0.9653, 0.0978, 0.7677], ["O", 0.5335, 0.6427, 0.7204], ["O", 0.8377, 0.1705, 0.9658], ["N", 0.6854, 0.8366, 0.663], ["O", 0.0037, 0.0015, 0.6607], ["Ta", 0.9508, 0.1826, 0.8656], ["Mg", 0.1473, 0.6624, 0.9388], ["Mg", 0.0123, 0.8342, 0.6838], ["O", 0.8457, 0.6666, 0.6602], ["O", 0.3636, 0.9419, 0.803], ["Mg", 0.327, 0.2712, 0.8695], ["O", 0.3694, 0.3397, 0.7141], ["O", 0.4757, 0.1281, 0.7091], ["O", 0.0168, 0.1618, 0.7083], ["N", 0.4034, 0.8223, 0.8529], ["O", 0.2968, 0.1617, 0.9609], ["O", 0.8413, 0.8857, 0.9111], ["Mg", 0.6677, 0.6829, 0.7598], ["O", 0.4841, 0.6, 0.8481], ["Ta", 0.0382, 0.3414, 0.6906], ["Ta", 0.6571, 0.4415, 0.9303], ["Ta", 0.6747, 0.6808, 0.691], ["N", 0.8388, 0.8412, 0.7124], ["Ta", 0.1348, 0.2133, 0.7975], ["O", 0.5966, 0.3425, 0.7466], ["O", 0.305, 0.0575, 0.8641], ["O", 0.1275, 0.7687, 0.8396], ["O", 0.2807, 0.3283, 0.8294], ["O", 0.0028, 0.4954, 0.9615], ["O", 0.5179, 0.5153, 0.6615], ["O", 0.7666, 0.3797, 0.9084], ["N", 0.9918, 0.6555, 0.7137], ["Ta", 0.8219, 0.9983, 0.69], ["Mg", 0.9963, 0.4463, 0.8231], ["O", 0.1762, 0.9902, 0.7068], ["Ta", 0.5743, 0.9654, 0.8738], ["Mg", 0.5095, 0.3156, 0.6872], ["Ta", 0.4169, 0.3347, 0.7567], ["O", 0.1602, 0.8267, 0.9628], ["O", 0.0834, 0.8754, 0.7674], ["Mg", 0.8794, 0.761, 0.8858], ["O", 0.208, 0.6565, 0.8963], ["N", 0.4982, 0.503, 0.9579], ["Mg", 0.0, 0.834, 0.8171], ["O", 0.7049, 0.5965, 0.9036], ["O", 0.6811, 0.3494, 0.6608], ["Ta", 0.3335, 0.95, 0.6939], ["O", 0.388, 0.6891, 0.7879], ["O", 0.706, 0.1649, 0.7736], ["N", 0.7881, 0.4393, 0.8204], ["O", 0.6825, 0.8533, 0.7786], ["Ta", 0.8421, 0.022, 0.9367], ["O", 0.1757, 0.8402, 0.6604], ["O", 0.1768, 0.337, 0.9633], ["Ta", 0.381, 0.5188, 0.8084], ["Mg", 0.661, 0.312, 0.7855], ["Ta", 0.4894, 0.8759, 0.9383], ["Mg", 0.1944, 0.1699, 0.6854], ["Ta", 0.2741, 0.7481, 0.8134], ["O", 0.769, 0.0066, 0.8609], ["Mg", 0.2727, 0.6374, 0.7466], ["O", 0.4974, 0.0112, 0.9665], ["O", 0.6754, 0.3309, 0.9643], ["O", 0.2226, 0.5521, 0.8365], ["Ta", 0.3433, 0.602, 0.8775], ["O", 0.4459, 0.219, 0.7927], ["O", 0.3204, 0.8198, 0.7226], ["Mg", 0.1377, 0.969, 0.9402], ["O", 0.793, 0.6299, 0.9602], ["O", 0.5507, 0.3703, 0.8535], ["N", 0.1704, 0.3395, 0.6621], ["O", 0.9913, 0.0067, 0.9628], ["Mg", 0.451, 0.1396, 0.8319], ["O", 0.1263, 0.0435, 0.8128], ["O", 0.8238, 0.6431, 0.7744], ["Mg", 0.051, 0.0102, 0.7386], ["O", 0.4665, 0.3071, 0.9151], ["O", 0.6702, 0.0185, 0.916], ["Ta", 0.3326, 0.3559, 0.9373]]}, "structure_after_r2scan": {"lattice_angstrom": [[9.228, 5.328, 0.0], [-9.228, 5.328, 0.0], [0.0, 0.0, 43.965]], "sites_fractional": [["Si", 0.0043, 0.498, 0.6223], ["Si", 0.1725, 0.8338, 0.6229], ["Si", 0.003, 0.0004, 0.6228], ["Si", 0.1722, 0.3352, 0.623], ["Si", 0.3383, 0.6649, 0.6258], ["Si", 0.3384, 0.1673, 0.6225], ["Si", 0.5043, 0.5018, 0.6233], ["Si", 0.6695, 0.8332, 0.6237], ["Si", 0.4979, 0.9954, 0.6241], ["Si", 0.6707, 0.3336, 0.6233], ["Si", 0.8382, 0.6662, 0.6219], ["Si", 0.838, 0.1657, 0.6233], ["C", 0.1706, 0.6657, 0.6098], ["C", 0.3361, 0.0002, 0.6083], ["C", 0.17, 0.1667, 0.609], ["C", 0.3381, 0.5002, 0.6089], ["C", 0.5027, 0.8324, 0.6097], ["C", 0.5048, 0.3351, 0.6091], ["C", 0.6709, 0.6671, 0.6092], ["C", 0.8359, 0.9996, 0.6089], ["C", 0.6687, 0.1646, 0.6106], ["C", 0.8377, 0.4994, 0.6087], ["C", 0.0039, 0.8336, 0.609], ["C", 0.003, 0.3322, 0.6087], ["Si", 0.1677, 0.6664, 0.5665], ["Si", 0.3337, 0.9998, 0.5659], ["Si", 0.1672, 0.1667, 0.5661], ["Si", 0.3343, 0.5001, 0.5663], ["Si", 0.5002, 0.8329, 0.5667], ["Si", 0.5006, 0.3338, 0.5662], ["Si", 0.667, 0.6667, 0.5661], ["Si", 0.8334, 0.9998, 0.5661], ["Si", 0.6667, 0.1658, 0.5667], ["Si", 0.834, 0.4999, 0.5658], ["Si", 0.0008, 0.8335, 0.566], ["Si", 0.0005, 0.333, 0.5659], ["C", 0.1667, 0.5, 0.5519], ["C", 0.3333, 0.8333, 0.5519], ["C", 0.1667, 1.0, 0.5519], ["C", 0.3333, 0.3333, 0.5519], ["C", 0.5, 0.6667, 0.5519], ["C", 0.5, 0.1667, 0.5519], ["C", 0.6667, 0.5, 0.5519], ["C", 0.8333, 0.8333, 0.5519], ["C", 0.6667, 1.0, 0.5519], ["C", 0.8333, 0.3333, 0.5519], ["C", 0.0, 0.6667, 0.5519], ["C", 0.0, 0.1667, 0.5519], ["Si", 0.1667, 0.5, 0.5088], ["Si", 0.3333, 0.8333, 0.5088], ["Si", 0.1667, 1.0, 0.5088], ["Si", 0.3333, 0.3333, 0.5088], ["Si", 0.5, 0.6667, 0.5088], ["Si", 0.5, 0.1667, 0.5088], ["Si", 0.6667, 0.5, 0.5088], ["Si", 0.8333, 0.8333, 0.5088], ["Si", 0.6667, 1.0, 0.5088], ["Si", 0.8333, 0.3333, 0.5088], ["Si", 0.0, 0.6667, 0.5088], ["Si", 0.0, 0.1667, 0.5088], ["C", 0.1667, 0.6667, 0.4944], ["C", 0.3333, 0.0, 0.4944], ["C", 0.1667, 0.1667, 0.4944], ["C", 0.3333, 0.5, 0.4944], ["C", 0.5, 0.8333, 0.4944], ["C", 0.5, 0.3333, 0.4944], ["C", 0.6667, 0.6667, 0.4944], ["C", 0.8333, 0.0, 0.4944], ["C", 0.6667, 0.1667, 0.4944], ["C", 0.8333, 0.5, 0.4944], ["C", 0.0, 0.8333, 0.4944], ["C", 0.0, 0.3333, 0.4944], ["Si", 0.1667, 0.6667, 0.4515], ["Si", 0.3333, 0.0, 0.4515], ["Si", 0.1667, 0.1667, 0.4515], ["Si", 0.3333, 0.5, 0.4515], ["Si", 0.5, 0.8333, 0.4515], ["Si", 0.5, 0.3333, 0.4515], ["Si", 0.6667, 0.6667, 0.4515], ["Si", 0.8333, 0.0, 0.4515], ["Si", 0.6667, 0.1667, 0.4515], ["Si", 0.8333, 0.5, 0.4515], ["Si", 0.0, 0.8333, 0.4515], ["Si", 0.0, 0.3333, 0.4515], ["C", 1.0, 0.5, 0.4373], ["C", 0.1667, 0.8333, 0.4373], ["C", 0.0, 0.0, 0.4373], ["C", 0.1667, 0.3333, 0.4373], ["C", 0.3333, 0.6667, 0.4373], ["C", 0.3333, 0.1667, 0.4373], ["C", 0.5, 0.5, 0.4373], ["C", 0.6667, 0.8333, 0.4373], ["C", 0.5, 1.0, 0.4373], ["C", 0.6667, 0.3333, 0.4373], ["C", 0.8333, 0.6667, 0.4373], ["C", 0.8333, 0.1667, 0.4373], ["Si", 1.0, 0.5, 0.3942], ["Si", 0.1667, 0.8333, 0.3942], ["Si", 0.0, 0.0, 0.3942], ["Si", 0.1667, 0.3333, 0.3942], ["Si", 0.3333, 0.6667, 0.3942], ["Si", 0.3333, 0.1667, 0.3942], ["Si", 0.5, 0.5, 0.3942], ["Si", 0.6667, 0.8333, 0.3942], ["Si", 0.5, 1.0, 0.3942], ["Si", 0.6667, 0.3333, 0.3942], ["Si", 0.8333, 0.6667, 0.3942], ["Si", 0.8333, 0.1667, 0.3942], ["C", 0.1667, 0.6667, 0.3799], ["C", 0.3333, 0.0, 0.3799], ["C", 0.1667, 0.1667, 0.3799], ["C", 0.3333, 0.5, 0.3799], ["C", 0.5, 0.8333, 0.3799], ["C", 0.5, 0.3333, 0.3799], ["C", 0.6667, 0.6667, 0.3799], ["C", 0.8333, 0.0, 0.3799], ["C", 0.6667, 0.1667, 0.3799], ["C", 0.8333, 0.5, 0.3799], ["C", 0.0, 0.8333, 0.3799], ["C", 0.0, 0.3333, 0.3799], ["H", 0.1667, 0.6667, 0.3556], ["H", 0.3333, 0.0, 0.3556], ["H", 0.1667, 0.1667, 0.3556], ["H", 0.3333, 0.5, 0.3556], ["H", 0.5, 0.8333, 0.3556], ["H", 0.5, 0.3333, 0.3556], ["H", 0.6667, 0.6667, 0.3556], ["H", 0.8333, 0.0, 0.3556], ["H", 0.6667, 0.1667, 0.3556], ["H", 0.8333, 0.5, 0.3556], ["H", 0.0, 0.8333, 0.3556], ["H", 0.0, 0.3333, 0.3556], ["Si", 0.9965, 0.4977, 0.999], ["Si", 0.1619, 0.8303, 1.0], ["Si", 0.9949, 0.0, 0.001], ["Si", 0.1633, 0.3332, 0.0006], ["Si", 0.3311, 0.671, 0.9998], ["Si", 0.3237, 0.1636, 0.9989], ["Si", 0.4976, 0.5013, 0.9985], ["Si", 0.6627, 0.8369, 0.9996], ["Si", 0.4967, 0.0033, 0.003], ["Si", 0.6648, 0.3314, 0.0014], ["Si", 0.8226, 0.6577, 0.9971], ["Si", 0.831, 0.167, 0.0024], ["C", 0.1628, 0.6648, 0.0139], ["C", 0.3271, 0.0001, 0.0143], ["C", 0.1619, 0.1661, 0.0148], ["C", 0.3316, 0.5026, 0.0132], ["C", 0.4965, 0.8344, 0.015], ["C", 0.4947, 0.3316, 0.0129], ["C", 0.6629, 0.6676, 0.013], ["C", 0.83, 0.9994, 0.0151], ["C", 0.6648, 0.167, 0.0159], ["C", 0.8315, 0.4994, 0.0141], ["C", 0.993, 0.8296, 0.0126], ["C", 0.9985, 0.3343, 0.0146], ["Si", 0.1658, 0.666, 0.057], ["Si", 0.3318, 0.0003, 0.0573], ["Si", 0.1659, 0.1664, 0.0574], ["Si", 0.3335, 0.5009, 0.0568], ["Si", 0.4994, 0.8329, 0.0576], ["Si", 0.4986, 0.3329, 0.0567], ["Si", 0.6661, 0.6667, 0.0565], ["Si", 0.8327, 0.9994, 0.0577], ["Si", 0.6666, 0.1669, 0.0581], ["Si", 0.8336, 0.5005, 0.0569], ["Si", 0.998, 0.8318, 0.0565], ["Si", 0.0001, 0.3339, 0.0574], ["C", 0.1667, 0.5, 0.0715], ["C", 0.3333, 0.8333, 0.0715], ["C", 0.1667, 1.0, 0.0715], ["C", 0.3333, 0.3333, 0.0715], ["C", 0.5, 0.6667, 0.0715], ["C", 0.5, 0.1667, 0.0715], ["C", 0.6667, 0.5, 0.0715], ["C", 0.8333, 0.8333, 0.0715], ["C", 0.6667, 1.0, 0.0715], ["C", 0.8333, 0.3333, 0.0715], ["C", 0.0, 0.6667, 0.0715], ["C", 0.0, 0.1667, 0.0715], ["Si", 0.1667, 0.5, 0.1145], ["Si", 0.3333, 0.8333, 0.1145], ["Si", 0.1667, 1.0, 0.1145], ["Si", 0.3333, 0.3333, 0.1145], ["Si", 0.5, 0.6667, 0.1145], ["Si", 0.5, 0.1667, 0.1145], ["Si", 0.6667, 0.5, 0.1145], ["Si", 0.8333, 0.8333, 0.1145], ["Si", 0.6667, 1.0, 0.1145], ["Si", 0.8333, 0.3333, 0.1145], ["Si", 0.0, 0.6667, 0.1145], ["Si", 0.0, 0.1667, 0.1145], ["C", 0.1667, 0.6667, 0.1289], ["C", 0.3333, 0.0, 0.1289], ["C", 0.1667, 0.1667, 0.1289], ["C", 0.3333, 0.5, 0.1289], ["C", 0.5, 0.8333, 0.1289], ["C", 0.5, 0.3333, 0.1289], ["C", 0.6667, 0.6667, 0.1289], ["C", 0.8333, 0.0, 0.1289], ["C", 0.6667, 0.1667, 0.1289], ["C", 0.8333, 0.5, 0.1289], ["C", 0.0, 0.8333, 0.1289], ["C", 0.0, 0.3333, 0.1289], ["Si", 0.1667, 0.6667, 0.1718], ["Si", 0.3333, 0.0, 0.1718], ["Si", 0.1667, 0.1667, 0.1718], ["Si", 0.3333, 0.5, 0.1718], ["Si", 0.5, 0.8333, 0.1718], ["Si", 0.5, 0.3333, 0.1718], ["Si", 0.6667, 0.6667, 0.1718], ["Si", 0.8333, 0.0, 0.1718], ["Si", 0.6667, 0.1667, 0.1718], ["Si", 0.8333, 0.5, 0.1718], ["Si", 0.0, 0.8333, 0.1718], ["Si", 0.0, 0.3333, 0.1718], ["C", 1.0, 0.5, 0.186], ["C", 0.1667, 0.8333, 0.186], ["C", 0.0, 0.0, 0.186], ["C", 0.1667, 0.3333, 0.186], ["C", 0.3333, 0.6667, 0.186], ["C", 0.3333, 0.1667, 0.186], ["C", 0.5, 0.5, 0.186], ["C", 0.6667, 0.8333, 0.186], ["C", 0.5, 1.0, 0.186], ["C", 0.6667, 0.3333, 0.186], ["C", 0.8333, 0.6667, 0.186], ["C", 0.8333, 0.1667, 0.186], ["Si", 1.0, 0.5, 0.2291], ["Si", 0.1667, 0.8333, 0.2291], ["Si", 0.0, 0.0, 0.2291], ["Si", 0.1667, 0.3333, 0.2291], ["Si", 0.3333, 0.6667, 0.2291], ["Si", 0.3333, 0.1667, 0.2291], ["Si", 0.5, 0.5, 0.2291], ["Si", 0.6667, 0.8333, 0.2291], ["Si", 0.5, 1.0, 0.2291], ["Si", 0.6667, 0.3333, 0.2291], ["Si", 0.8333, 0.6667, 0.2291], ["Si", 0.8333, 0.1667, 0.2291], ["C", 0.1667, 0.6667, 0.2434], ["C", 0.3333, 0.0, 0.2434], ["C", 0.1667, 0.1667, 0.2434], ["C", 0.3333, 0.5, 0.2434], ["C", 0.5, 0.8333, 0.2434], ["C", 0.5, 0.3333, 0.2434], ["C", 0.6667, 0.6667, 0.2434], ["C", 0.8333, 0.0, 0.2434], ["C", 0.6667, 0.1667, 0.2434], ["C", 0.8333, 0.5, 0.2434], ["C", 0.0, 0.8333, 0.2434], ["C", 0.0, 0.3333, 0.2434], ["H", 0.1667, 0.6667, 0.2678], ["H", 0.3333, 0.0, 0.2678], ["H", 0.1667, 0.1667, 0.2678], ["H", 0.3333, 0.5, 0.2678], ["H", 0.5, 0.8333, 0.2678], ["H", 0.5, 0.3333, 0.2678], ["H", 0.6667, 0.6667, 0.2678], ["H", 0.8333, 0.0, 0.2678], ["H", 0.6667, 0.1667, 0.2678], ["H", 0.8333, 0.5, 0.2678], ["H", 0.0, 0.8333, 0.2678], ["H", 0.0, 0.3333, 0.2678], ["O", 0.5023, 0.733, 0.9043], ["O", 0.597, 0.1205, 0.8551], ["O", 0.1779, 0.4807, 0.7155], ["O", 0.0984, 0.1444, 0.8725], ["O", 0.9893, 0.2231, 0.8194], ["Ta", 0.8514, 0.4978, 0.6895], ["O", 0.4741, 0.9807, 0.6608], ["O", 0.9915, 0.4785, 0.6606], ["N", 0.1019, 0.6165, 0.7827], ["O", 0.0818, 0.8267, 0.9036], ["O", 0.8538, 0.1628, 0.6613], ["O", 0.342, 0.6554, 0.6617], ["Ta", 0.6687, 0.5204, 0.829], ["Mg", 0.8809, 0.3216, 0.9352], ["N", 0.4081, 0.9299, 0.9055], ["Mg", 0.6606, 0.1943, 0.7284], ["Mg", 0.7337, 0.3268, 0.864], ["O", 0.3461, 0.1742, 0.6595], ["O", 0.9277, 0.3396, 0.8632], ["N", 0.7143, 0.024, 0.7212], ["Ta", 0.7651, 0.0305, 0.7631], ["N", 0.2989, 0.4218, 0.9001], ["O", 0.6878, 0.509, 0.7041], ["Mg", 0.2741, 0.0183, 0.7802], ["N", 0.5452, 0.506, 0.7913], ["Ta", 0.2385, 0.8565, 0.8773], ["Ta", 0.9904, 0.6762, 0.7584], ["N", 0.2585, 0.3821, 0.7747], ["O", 0.8532, 0.3403, 0.7099], ["Mg", 0.3524, 0.5144, 0.6883], ["O", 0.8159, 0.7042, 0.8453], ["O", 0.2325, 0.1496, 0.7586], ["N", 0.6608, 0.8568, 0.9605], ["O", 0.9332, 0.1892, 0.9111], ["O", 0.3366, 0.6966, 0.9616], ["Mg", 0.6463, 0.6976, 0.9318], ["O", 0.9631, 0.0848, 0.7674], ["O", 0.5342, 0.6423, 0.7209], ["O", 0.8373, 0.1678, 0.9654], ["N", 0.6841, 0.8341, 0.6632], ["O", 0.0031, 0.0003, 0.6604], ["Ta", 0.9457, 0.171, 0.8648], ["Mg", 0.1434, 0.6608, 0.9386], ["Mg", 0.0123, 0.832, 0.6836], ["O", 0.8467, 0.664, 0.6601], ["O", 0.3615, 0.9312, 0.803], ["Mg", 0.3229, 0.2624, 0.8696], ["O", 0.3723, 0.3395, 0.7148], ["O", 0.4773, 0.1321, 0.7093], ["O", 0.017, 0.1615, 0.7081], ["N", 0.3976, 0.8096, 0.8527], ["O", 0.2937, 0.1568, 0.961], ["O", 0.8437, 0.8808, 0.9118], ["Mg", 0.6659, 0.6841, 0.7618], ["O", 0.4777, 0.585, 0.8481], ["Ta", 0.0384, 0.3406, 0.6908], ["Ta", 0.6545, 0.4324, 0.9301], ["Ta", 0.6738, 0.6786, 0.6914], ["N", 0.8418, 0.8392, 0.7119], ["Ta", 0.1321, 0.1958, 0.7974], ["O", 0.6043, 0.346, 0.7482], ["O", 0.2963, 0.0442, 0.8642], ["O", 0.1212, 0.7562, 0.8398], ["O", 0.2762, 0.3131, 0.829], ["O", 0.0014, 0.4932, 0.9615], ["O", 0.5152, 0.512, 0.6614], ["O", 0.7667, 0.3743, 0.9081], ["N", 0.9838, 0.6478, 0.7148], ["Ta", 0.821, 0.9956, 0.6899], ["Mg", 0.9911, 0.4359, 0.8227], ["O", 0.1779, 0.9927, 0.7052], ["Ta", 0.5698, 0.9532, 0.8735], ["Mg", 0.5086, 0.3167, 0.6863], ["Ta", 0.4185, 0.3285, 0.7568], ["O", 0.1602, 0.825, 0.963], ["O", 0.1026, 0.8704, 0.7606], ["Mg", 0.8766, 0.7503, 0.8875], ["O", 0.2027, 0.645, 0.8964], ["N", 0.4954, 0.4976, 0.9581], ["Mg", 0.9805, 0.813, 0.8176], ["O", 0.6993, 0.5887, 0.9042], ["O", 0.6793, 0.3476, 0.6604], ["Ta", 0.3359, 0.954, 0.6933], ["O", 0.379, 0.6761, 0.7874], ["O", 0.7116, 0.1668, 0.7736], ["N", 0.7845, 0.4375, 0.8204], ["O", 0.6703, 0.8512, 0.7793], ["Ta", 0.8391, 0.0167, 0.9364], ["O", 0.1758, 0.8394, 0.6601], ["O", 0.1758, 0.3347, 0.9632], ["Ta", 0.3724, 0.5067, 0.808], ["Mg", 0.6563, 0.3019, 0.7869], ["Ta", 0.4864, 0.8713, 0.9384], ["Mg", 0.1904, 0.1677, 0.684], ["Ta", 0.269, 0.7379, 0.8134], ["O", 0.7646, 0.9954, 0.8605], ["Mg", 0.2704, 0.6427, 0.7455], ["O", 0.4953, 0.009, 0.966], ["O", 0.6728, 0.327, 0.9645], ["O", 0.2179, 0.5404, 0.8362], ["Ta", 0.3405, 0.5932, 0.8778], ["O", 0.4432, 0.2076, 0.7925], ["O", 0.3231, 0.8235, 0.7218], ["Mg", 0.1324, 0.962, 0.9401], ["O", 0.7918, 0.6277, 0.9603], ["O", 0.5442, 0.3565, 0.8535], ["N", 0.1702, 0.3398, 0.6621], ["O", 0.9894, 0.004, 0.9628], ["Mg", 0.4411, 0.1241, 0.8319], ["O", 0.1199, 0.0201, 0.8105], ["O", 0.8402, 0.6819, 0.7806], ["Mg", 0.0531, 0.0068, 0.7374], ["O", 0.4646, 0.2992, 0.9154], ["O", 0.6671, 0.0105, 0.9156], ["Ta", 0.3309, 0.3495, 0.9378]]}, "definitions": "The barrier for holes is the channel's valence edge less the insulator's, and that for electrons is the insulator's conduction edge less the channel's. By our own rule, the glass's valence edge passes over one filled level for every 20 anions, which in oxides usually puts it 0.2 to 0.7 eV under the highest, and with nitrogen can put it further. Its conduction edge passes over up to as many empty levels that are spread over fewer than ten atoms.", "run_times": ["r²SCAN and HSE06 on the channel's crystal (8 atoms): 8 s on 16 vCPUs (Intel Xeon).", "melt, quench and vibrations of the glass with PET-MAD, 6 runs (109 atoms): 1,885 to 2,444 s each on 4 vCPUs (AMD EPYC).", "r²SCAN relaxation of the glass in the DFT code, 6 runs (109 atoms): 265 to 553 s each on 16 vCPUs (Intel Xeon).", "levels of the glass in the DFT code, once with HSE06 and twice with dielectric-dependent PBE0, 6 runs (109 atoms): 301 to 1,048 s each on 16 vCPUs (Intel Xeon).", "melt and quench of the insulator on the channel with PET-MAD, 10 runs (283 atoms): 1,303 to 3,992 s each on 16 vCPUs (AMD EPYC).", "r²SCAN relaxation of the stack in the DFT code, 10 runs (379 atoms): 223 to 575 s each on 16 vCPUs (Intel Xeon)."]}